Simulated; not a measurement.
{"formula": "CaLaMnCrO6", "space_group": "Pc", "property": "electric field gradients and quadrupole couplings", "method": {"name": "r²SCAN+U (U = 1.7 eV on Mn and 1 eV on Cr)", "program": "dft", "known_error": "In our tests on 74 crystals, none a known magnet or with a U, 83 quadrupole couplings lay typically 10% from the measured ones, but small ones can be far off, and in four salts with nearly degenerate d orbitals Fe's Mössbauer splittings were mostly 1.6 to 3 times too large."}, "notes": ["The gradients are for atoms at rest. Vzz is the tensor's principal value of largest size. A coupling is the size of eQVzz/h, for the isotope's tabulated quadrupole moment Q (Stone, IAEA, INDC(NDS)-0833, 2021). A site's number counts its element's sites in the structure's order.", "The gradients are those of the magnetic state, whose order, uneven filling of the orbitals or slight distortion can give a site a gradient or an asymmetry that the structure's symmetry forbids. Where it makes a site's atoms differ, the largest is given. An NQR line leaves out the hyperfine field of that order, which would split it.", "The remaining notes are on the crystal's structure and ground state.", "In our tests on oxides, the gap in r²SCAN with a U missed measured ones by 0.5 eV on average, and was about as often too wide as too narrow.", "r²SCAN+U can choose the wrong magnetic order, or give one to a crystal that really has none."], "caution": "Some of these results are doubtful; see the notes after them.", "values": {"sites": {"Ca": {"Vzz_1e21_V_per_m2": -2.0, "asymmetry": 0.52, "isotope": "43Ca", "quadrupole_coupling_size_MHz": 1.97, "highest_NQR_line_MHz": 0.411}, "La": {"Vzz_1e21_V_per_m2": -9.36, "asymmetry": 0.63, "isotope": "139La", "quadrupole_coupling_size_MHz": 46.6, "highest_NQR_line_MHz": 9.58}, "Mn": {"Vzz_1e21_V_per_m2": -0.159, "asymmetry": 0.83, "Vzz_axis": "at 33° to its shortest bond (to O)", "isotope": "55Mn", "quadrupole_coupling_size_MHz": 1.27, "highest_NQR_line_MHz": 0.346}, "Cr": {"Vzz_1e21_V_per_m2": 0.161, "asymmetry": 0.51, "isotope": "53Cr", "quadrupole_coupling_size_MHz": 0.583, "highest_NQR_line_MHz": 0.304}, "O1": {"Vzz_1e21_V_per_m2": 8.14, "asymmetry": 0.06, "isotope": "17O", "quadrupole_coupling_size_MHz": 5.04, "highest_NQR_line_MHz": 1.51}, "O2": {"Vzz_1e21_V_per_m2": 8.06, "asymmetry": 0.22, "isotope": "17O", "quadrupole_coupling_size_MHz": 4.99, "highest_NQR_line_MHz": 1.48}, "O3": {"Vzz_1e21_V_per_m2": 8.13, "asymmetry": 0.07, "isotope": "17O", "quadrupole_coupling_size_MHz": 5.03, "highest_NQR_line_MHz": 1.51}, "O4": {"Vzz_1e21_V_per_m2": 8.04, "asymmetry": 0.19, "isotope": "17O", "quadrupole_coupling_size_MHz": 4.98, "highest_NQR_line_MHz": 1.48}, "O5": {"Vzz_1e21_V_per_m2": 8.19, "asymmetry": 0.14, "isotope": "17O", "quadrupole_coupling_size_MHz": 5.07, "highest_NQR_line_MHz": 1.51}, "O6": {"Vzz_1e21_V_per_m2": 8.05, "asymmetry": 0.22, "isotope": "17O", "quadrupole_coupling_size_MHz": 4.98, "highest_NQR_line_MHz": 1.48}}}, "structure": {"cell": {"a": 5.394, "b": 5.393, "c": 9.325, "beta": 125.25}, "sites": [["Ca", "2a", 0, 0.2159, 0], ["La", "2a", 0.4893, 0.2708, 0.4999], ["Mn", "2a", 0.2432, 0.2505, 0.7503], ["Cr", "2a", 0.7423, 0.2512, 0.2494], ["O", "2a", 0.0563, 0.0229, 0.281], ["O", "2a", 0.4163, 0.4718, 0.2129], ["O", "2a", 0.4834, 0.0313, 0.7189], ["O", "2a", 0.5579, 0.2579, 0.9945], ["O", "2a", 0.9393, 0.2373, 0.505], ["O", "2a", 1.0018, 0.4616, 0.7867]], "relaxed_in": "r²SCAN+U (U = 1.7 eV on Mn and 1 eV on Cr)", "starting_structure": "a calculated one from the Alexandria database"}, "ground_state": {"method": "r²SCAN+U", "program": "dft", "energy_above_hull_meV_per_atom": 0, "magnetic_order": "ferrimagnetic"}, "notes_on_the_results": {"notes": ["By Löwdin's projections, Mn's d orbitals hold 4.99 electrons, and dxy + dx²−y² − (dxz + dyz)/2 − dz² is −0.01, with z along the axis of Vzz. These counts move charge from anions to cations, so they compare only between sites with like neighbours, and to about 0.03 electron. A positive imbalance makes Vzz more positive, but uneven p orbitals, which aren't counted, often outweigh it.", "Where the asymmetry is near 1, Vzz's sign and axis say little."]}, "run_times": {"this_property": ["r²SCAN+U single point with electric field gradients (20 atoms, 200 k-points, spin-polarised): 52 s on 16 vCPUs (AMD EPYC).", "r²SCAN+U single point (20 atoms, 200 k-points, spin-polarised): 85 s on 16 vCPUs (AMD EPYC).", "Together these used 37 vCPU-minutes."]}}